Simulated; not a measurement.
{"film": "amorphous In–Ga–Zn oxide (In:Ga:Zn = 2:1:1)", "defect": "one added H", "method": "Plane-wave PAW DFT in VASP 6.6.1, with the potentials In_d, Ga_d_GW, Zn, O and H, at 450 eV, in a periodic amorphous cell of about 72 metal atoms, made self-consistent at the one k-point (¼, ¼, ¼). Each run begins with a rough one in PBEsol, which in a charged cell gives a BRMIX warning, as it starts from neutral atoms. Every run is a single point at a structure that r²SCAN relaxed in our DFT code, in a cell that a learned potential had quenched. A defect's structure is a minimum from a search about one site. It needn't be the lowest there, nor its charge the stable one. The cell has one defect for about 100 O, and a uniform background cancels any charge. Its O are matched to the perfect film's by the least movement, which also names any vacant site, and a distance from the defect is from the nearest of that site and its H. r²SCAN and LAK are meta-GGAs, and HSE06 is a screened hybrid. A shift is a core electron's binding energy, as XPS sees it, less its element's mean in the perfect cell. An initial-state shift has no hole, and is that of the depth of r²SCAN's 1s level, for the metals too. A shift with the hole comes from the cost in total energy of taking an electron from one atom's O 1s, In 3d, Ga 2p or Zn 2p shell and out of the cell, while the valence electrons relax, without spin, and the atoms and the other core electrons are held. That cost less the 1s level's depth is set against its mean over eight O, or two atoms of that metal, drawn at random from the perfect cell, and the difference is added to the initial-state shift. A defect's cell is aligned with the perfect one on the levels of the half of the atoms that lie furthest from the defect. The atoms described are any hydroxyl's O, the nearest metal to any H on metal and, where electrons are trapped, the nearby metal or pair of metals whose spheres gain most s electrons in r²SCAN. Beside an H, those must also match the metals that hold the electrons in our DFT code. If that leaves no O or no metal, the most changed one is added, which is that within 4 Å whose 1s level the defect moves most, up or down. In, Ga and Zn count as bonded to O within 2.65, 2.35 and 2.5 Å, and to H within 2.45, 2.2 and 2.25, and H to O within 1.3.", "film's_making": "The film is modelled by 8 cubic, periodic and stoichiometric cells of 171 atoms, with no surface and no hydrogen of their own. A learned potential cooled each from a melt, at 10 K/ps from 1,900 to 700 K, at no pressure. r²SCAN relaxed the cells to zero pressure, though a cube keeps a shear stress of about 1 GPa, and aged them: it put a vacancy (neutral, and +2) or a proton at each O, or a hydride beside each metal atom, relaxed, undid that and relaxed again, and kept any form that was over 0.04 eV lower with no O–O or metal–metal bond. A wider search can still find lower ones. A sputtered or ALD film isn't made so, and its structure may differ.", "known_errors": "An initial-state shift can have the wrong sign beside a defect: in our first 450 or so defects, r²SCAN's hole added 0.4 to 1.0 eV at a hydroxyl, and took 0.3 to 1.0 eV from a metal with trapped electrons, 0.2 ± 0.1 from a hydride's metal and 0.1 ± 0.2 from an O beside a vacancy. Beside a charged defect that was alone, with no free carriers, the shifts would be roughly 0.2 eV higher for each positive charge and lower for each negative one, which can be 100% of them, and that isn't added. The few drawn atoms leave the zero of the shifts with a hole unsure by about 0.04 eV, or 8% of a shift of 0.5 eV. In five defects' cells, a cutoff of 600 eV or four k-points moved r²SCAN's shifts by at most 0.01 eV, or 2% of their mean size. Between gases, such shifts were within about 5% of those of PySCF with all electrons, though each metal had only two or three gases. No larger cell was tried, and no second code has repeated a film.", "lab_check": "Against hydroxyls' measured O 1s shifts in eight crystalline hydroxides and oxyhydroxides, r²SCAN's were 14% (0.16 eV) off on average, mostly too small, which passes our bar of 25%. LAK's and HSE06's were 12% off. In amorphous InGaZnO₄, ZnGa₂O₄ and ZnAl₂O₄, seven separations of O 1s from a metal's line, less the same in that metal's own oxide, were 92% (0.23 eV) off in r²SCAN, which misses that bar, though the sources themselves scatter by 0.1 to 0.3 eV. The shifts of metal–metal bonds in GaSe and InSe had the right sign and were 33% too small, but are too few for a test. No shift at a vacancy or a hydride was checked.", "series": "XPS shifts: added H atoms in amorphous In–Ga–Zn oxide (In:Ga:Zn = 2:1:1)", "cell": {"name": "cell 6, site 131", "atoms_with_no_defect": "In36 Ga18 Zn18 O99", "side_Å": 13.0, "film's_density_g/cm³": 6.1}, "charge": "−1", "hydrogen_is": "H on metal", "atoms_within_4_Å_of_the_defect_or_described_below,_by_their_numbers_in_this_cell,_xyz_in_Å": "H 171: 0.00 0.00 0.00; Ga 53: 0.29 -1.28 0.80; In 7: -1.59 0.07 -1.69; O 128: -0.92 1.96 -1.06; O 158: -2.34 -0.60 0.46; O 147: 0.62 -0.77 -2.38; O 121: 2.02 -0.83 1.42; O 79: 2.48 0.89 -1.05; In 32: 1.08 2.33 -1.34; O 168: -0.26 -2.90 0.05; O 117: -0.34 -1.64 2.53; In 25: -1.88 -0.04 2.52; O 142: 1.37 2.74 0.97; In 11: 2.90 1.19 0.98; O 131: -0.29 1.02 3.15; O 169: -1.96 -2.07 -1.95; In 19: 0.02 -2.71 -2.15; In 1: -2.56 -2.74 0.21; Ga 42: -2.02 3.18 -0.25; In 10: 2.90 -0.63 -2.44; O 91: 2.89 -2.38 -1.26; O 159: -1.85 3.12 1.59", "about_this_form": ["This form came from a search for H on metal, which usually isn't the lowest at this charge: in r²SCAN a hydroxyl beside a metal–metal bond is often lower.", "The film doesn't go back once this defect is undone, so its changes include a lasting rearrangement."], "atoms": [{"line": "O 1s of atom 168", "is": "the most changed O within 4 Å", "neighbours_(and_how_many_O_each_metal_has)": "Ga at 1.87 Å (3 O), Zn at 2.02 Å (4 O), In at 2.22 Å (5 O), In at 2.31 Å (6 O)", "from_the_defect_Å": 2.91, "in_the_perfect_film": "Ga at 1.90 Å (5 O), Zn at 1.95 Å (4 O), In at 2.18 Å (5 O), In at 2.25 Å (6 O)", "moved_from_there_Å": 0.21, "initial-state_shift_in_r²SCAN_eV": 0.59, "of_which_the_change_from_the_perfect_film_eV": 0.62, "shift_with_the_hole_eV": {"r²SCAN": 0.53, "LAK": 0.54, "HSE06": 0.54}}, {"line": "Ga 2p of atom 53", "is": "the nearest metal to an H on metal", "neighbours": "O at 1.87, 1.87 and 1.89 Å; H at 1.54 Å; nearest metal In at 3.00 Å", "from_the_defect_Å": 1.54, "in_the_perfect_film": "O at 1.90, 1.94, 1.94, 1.97 and 2.00 Å; nearest metal In at 2.94 Å", "moved_from_there_Å": 0.26, "initial-state_shift_in_r²SCAN_eV": 0.46, "of_which_the_change_from_the_perfect_film_eV": 0.26, "shift_with_the_hole_eV": {"r²SCAN": 0.28, "LAK": 0.27, "HSE06": 0.26}}], "other_atoms_within_4_Å": {"columns": "the atom (and its neighbours), its distance from the defect in Å, its initial-state shift in r²SCAN, and the change in that from the perfect film, in eV", "rows": ["In 7 (6 O and 1 H, was 6 O) 2.32 0.16 0.76", "O 128 (In2Ga) 2.41 0.16 0.27", "O 158 (In3Zn, was In3Ga) 2.46 0.23 0.03", "O 147 (In4, was In2Ga) 2.58 -0.12 0.19", "O 121 (In3Ga) 2.61 0.61 0.01", "O 79 (In3) 2.84 -0.33 -0.17", "In 32 (5 O) 2.90 -0.04 0.04", "O 117 (In3Ga) 3.03 0.12 0.43", "In 25 (5 O) 3.15 0.26 0.21", "O 142 (In4) 3.21 -0.10 0.13", "In 11 (5 O, was 6 O) 3.28 0.45 0.06", "O 131 (In3) 3.33 -0.24 0.02", "O 169 (In4) 3.45 0.02 0.51", "In 19 (5 O) 3.46 -0.13 0.29", "In 1 (6 O) 3.75 0.59 0.20", "Ga 42 (4 O) 3.77 0.00 0.12", "In 10 (6 O, was 5 O) 3.84 0.04 -0.15", "O 91 (In2Zn) 3.95 -0.18 -0.08", "O 159 (InGa2) 3.96 -0.02 -0.02"]}, "initial-state_shifts_in_r²SCAN_of_the_cell's_99_O": {"mean_change_from_the_perfect_film_of_the_12_within_4_Å_eV": 0.16, "greatest_eV": {"here": 0.98, "at_the_same_sites_in_the_perfect_film": 0.85}, "number_over_+0.8_eV": {"here": 1, "at_the_same_sites_in_the_perfect_film": 1}}, "rough_addition_to_the_shifts_beside_the_defect_if_it_were_alone,_with_no_background_or_free_carriers,_as_a_point_charge_in_the_film's_calculated_static_permittivity_eV": -0.19, "mean_seconds_for_one_hole_on_16_vCPUs,_with_the_last_two_starting_from_r²SCAN's_orbitals": {"the start in PBEsol": 274, "r²SCAN": 466, "LAK": 552, "HSE06": 3520}, "run_times": ["r²SCAN ground state, with core levels and field gradients, in VASP, 2 runs (171 to 172 atoms): 719 to 903 s each on 16 vCPUs (AMD EPYC).", "single points with a core hole in r²SCAN, then LAK, then HSE06, in VASP, 2 runs (172 atoms): 4,683 to 4,944 s each on 16 vCPUs (AMD EPYC).", "LAK ground state, with core levels and field gradients, in VASP (172 atoms): 766 s on 16 vCPUs (AMD EPYC).", "HSE06 ground state, with core levels and field gradients, in VASP (172 atoms): 2,650 s on 16 vCPUs (AMD EPYC)."]}